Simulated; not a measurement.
{"formula": "Sc5PdIn4", "space_group": "P4/mmm", "property": "magnetic ground state among collinear orders", "method": {"name": "r²SCAN", "program": "dft", "known_error": "On metals with no moment on V to Ni or in an f shell in our tests, it told rightly whether a magnet has a net moment or is an antiferromagnet in 4 of 7, gave moments to 7 of 18 that have no magnetic order, and made weak magnets' moments several times too large. Its competing phases and elements may have used any of our builds. Put on one zero, their energies agreed within 0.13 meV per atom in nine of ten, but about one magnetic run in fifty ended in another state."}, "notes": ["The moments are spins alone, and a site's is that within a sphere whose radius is about 0.4 of its atom's shortest bond.", "A label such as Sc1 counts that element's sites, in the structure's order.", "The polarisation is averaged over about 0.1 eV.", "r²SCAN can give a metal moments that are too large, or that the real one lacks, and can choose the wrong order."], "caution": "Some of these results are doubtful; see the notes after them.", "values": {"magnetic_order": "ferrimagnetic", "kind_of_order_is_decided_in_this_method": false, "net_moment_μB_per_formula_unit": 0.31, "magnetisation_T": 0.017, "site_moments_μB": {"Sc1": -0.39, "Sc2": 0.37, "Sc3": -0.06}, "spin_polarisation_at_fermi_level_percent": 3, "list_of_orders": [{"order": "spins opposed in none of the Sc1–Sc1 pairs at 3.24 Å, all of the Sc1–Sc2 pairs at 4.30 Å and all of the Sc2–Sc2 pairs at 11.85 Å", "energy_meV_per_magnetic_atom": -5.7}, {"order": "the ground state's order (spins opposed in none of the Sc1–Sc1 pairs at 3.24 Å, all of the Sc1–Sc2 pairs at 4.30 Å and none of the Sc2–Sc2 pairs at 11.85 Å)", "energy_meV_per_magnetic_atom": -4.2}, {"order": "spins opposed in none of the Sc1–Sc1 pairs at 3.24 Å, half of the Sc1–Sc2 pairs at 4.30 Å and all of the Sc2–Sc2 pairs at 11.85 Å", "energy_meV_per_magnetic_atom": -1.1}, {"order": "parallel spins", "energy_meV_per_magnetic_atom": 0}]}, "structure": {"cell": {"a": 3.242, "c": 20.45}, "sites": [["Sc", "1a", 0, 0, 0], ["Sc", "2g", 0, 0, 0.2102], ["Sc", "2g", 0, 0, 0.4191], ["Pd", "1d", 0.5, 0.5, 0.5], ["In", "2h", 0.5, 0.5, 0.1051], ["In", "2h", 0.5, 0.5, 0.3142]], "relaxed_in": "r²SCAN", "starting_structure": "a calculated one from the Alexandria database"}, "ground_state": {"method": "r²SCAN", "program": "dft", "energy_above_hull_meV_per_atom": 31}, "notes_on_the_results": {"notes": ["By their coarse meshes of k-points, the list's energies can be several meV off.", "The magnetic order is undecided, since the lowest states are too close to rank with confidence. One of them has opposed spins and no net moment, and the values are for another. Spins are parallel out to 3.24 Å, and opposed in all of the Sc1–Sc2 pairs at 4.30 Å and in none of the Sc1–Sc1 pairs at 4.59 Å.", "This is the lowest state found from 15 collinear starts. The list's distances and energies, per magnetic atom, are from rougher runs with fewer k-points, on the structure relaxed from parallel spins. With the full k-points, and relaxed only where that promised a gain, this state lies 3.8 meV per magnetic atom below parallel spins. Relaxing this order promised next to no gain, so its structure is the one to which the parallel start relaxed. The order that is lowest in the list ends 0.6 meV per magnetic atom above this one. The list leaves out further states, from −0.7 up. The atoms that count as magnetic here are 3/5 of the Sc."]}}